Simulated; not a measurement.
{"formula": "Cu6Au2Ge", "space_group": "P2/m", "property": "Mössbauer parameters", "of": {"nucleus": "197Au"}, "method": {"name": "r²SCAN", "program": "dft", "known_error": "Those of linear gold(I) were 11 to 38% too small, and those of square-planar gold(III) up to 1.9 mm/s off, most of all where the measured one is near zero."}, "notes": ["Spin–orbit coupling is left out, which can move the gradients at and beside Au. In our tests it moved some heavy elements' by next to nothing, and Bi's in Bi₂Se₃ by over half."], "values": {"sites": {"Au": {"isomer_shift_mm_per_s": null, "quadrupole_splitting_mm_per_s": -0.87, "Vzz_1e21_V_per_m2": -7.97, "asymmetry": 0.42, "Vzz_axis": "along b (towards a neighbouring Au)"}}}, "structure": {"cell": {"a": 6.279, "b": 2.714, "c": 7.386, "beta": 102.36}, "sites": [["Cu", "2m", 0.0062, 0, 0.6806], ["Cu", "2m", 0.382, 0, 0.2155], ["Cu", "2n", 0.3112, 0.5, 0.9086], ["Au", "2n", 0.2998, 0.5, 0.5439], ["Ge", "1a", 0, 0, 0]], "relaxed_in": "r²SCAN", "starting_structure": "a calculated one from the Alexandria database"}, "ground_state": {"method": "r²SCAN", "program": "dft", "energy_above_hull_meV_per_atom": 92, "magnetic_order": "none"}, "notes_on_the_results": {"notes": ["The parameters are for atoms at rest. Velocities are for the γ ray of 77.3 keV. The splitting has the sign of eQVzz, for the ground level's tabulated quadrupole moment Q of +547 mb (Stone, IAEA, INDC(NDS)-0833, 2021).", "At Au the isomer shift comes out as +1.96 mm/s.", "By Löwdin's projections in the DFT code, Au's d orbitals hold 9.74 electrons, and dxy + dx²−y² − (dxz + dyz)/2 − dz² is +0.03, with z along the axis of Vzz. These counts move charge from anions to cations, so they compare only between sites with like neighbours, and to about 0.03 electron. A positive imbalance makes Vzz more positive, but uneven p orbitals, which aren't counted, often outweigh it.", "The isomer shift is against a source in Pt, from the density at the nucleus by a straight line that is fitted to the measured shifts of 12 sites. It misses those by nearly a fifth of their range, so the shift isn't given as a value."]}, "run_times": {"this_property": ["r²SCAN single point with electric field gradients (9 atoms, 3,120 k-points): 1.9 min on 16 vCPUs (Intel Xeon).", "r²SCAN single point with electric field gradients on a coarser k-mesh as a check (9 atoms, 1,520 k-points): 2.0 min on 4 vCPUs (Intel Xeon).", "r²SCAN single point (9 atoms, 720 k-points): 33 s on 16 vCPUs (Intel Xeon).", "Together these used 47 vCPU-minutes."]}}